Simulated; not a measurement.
{"formula": "Cu2MgO4", "space_group": "Pbcm", "property": "electric field gradients and quadrupole couplings", "method": {"name": "r²SCAN", "program": "dft", "known_error": "In our tests on 74 crystals, 83 quadrupole couplings of various elements lay typically 10% from the measured ones, and within 25% four times in five, though small ones can be far off."}, "notes": ["The gradients are for atoms at rest. Vzz is the tensor's principal value of largest size. A coupling is the size of eQVzz/h, for the isotope's tabulated quadrupole moment Q (Stone, IAEA, INDC(NDS)-0833, 2021). A site's number counts its element's sites in the structure's order.", "The remaining notes are on the crystal's structure and ground state.", "In our tests on oxides and fluorides of Cu or Ag that is beyond divalent, the gap in r²SCAN was typically 45 to 65% narrower than HSE06's, which may itself be too wide."], "caution": "Some of these results are doubtful; see the notes after them.", "values": {"sites": {"Cu": {"Vzz_1e21_V_per_m2": -13.0, "asymmetry": 0.09, "Vzz_axis": "at 85° to its shortest bond (to O)", "isotope": "63Cu", "quadrupole_coupling_size_MHz": 69.0, "highest_NQR_line_MHz": 34.5}, "Mg": {"Vzz_1e21_V_per_m2": 1.28, "asymmetry": 0.93, "isotope": "25Mg", "quadrupole_coupling_size_MHz": 6.17, "highest_NQR_line_MHz": 1.65}, "O1": {"Vzz_1e21_V_per_m2": -13.2, "asymmetry": 0.32, "isotope": "17O", "quadrupole_coupling_size_MHz": 8.15, "highest_NQR_line_MHz": 2.4}, "O2": {"Vzz_1e21_V_per_m2": -10.3, "asymmetry": 0.87, "isotope": "17O", "quadrupole_coupling_size_MHz": 6.4, "highest_NQR_line_MHz": 1.73}, "O3": {"Vzz_1e21_V_per_m2": -10.2, "asymmetry": 0.36, "isotope": "17O", "quadrupole_coupling_size_MHz": 6.28, "highest_NQR_line_MHz": 1.84}}}, "structure": {"cell": {"a": 3.053, "b": 9.854, "c": 9.059}, "sites": [["Cu", "8e", 0.1494, 0.1148, 0.0696], ["Mg", "4d", 0.3808, 0.8479, 0.25], ["O", "4c", 0.4978, 0.25, 0], ["O", "4d", 0.1237, 0.2005, 0.25], ["O", "8e", 0.1301, 0.0447, 0.6168]], "relaxed_in": "r²SCAN", "starting_structure": "a calculated one from the Materials Project"}, "ground_state": {"method": "r²SCAN", "program": "dft", "energy_above_hull_meV_per_atom": 12, "magnetic_order": "none"}, "notes_on_the_results": {"notes": ["Among the atoms of Cu, Vzz lies along 4 different directions.", "By Löwdin's projections, Cu's d orbitals hold 9.14 electrons, and dxy + dx²−y² − (dxz + dyz)/2 − dz² is −0.68, with z along the axis of Vzz. These counts move charge from anions to cations, so they compare only between sites with like neighbours, and to about 0.03 electron. A positive imbalance makes Vzz more positive, but uneven p orbitals, which aren't counted, often outweigh it.", "Where the asymmetry is near 1, Vzz's sign and axis say little."]}, "run_times": {"this_property": ["r²SCAN single point with electric field gradients (28 atoms, 144 k-points): 10 s on 16 vCPUs (AMD EPYC).", "r²SCAN single point (28 atoms, 144 k-points): 14 s on 16 vCPUs (AMD EPYC).", "Together these used 6.4 vCPU-minutes."]}}